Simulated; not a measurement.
{"film": "amorphous InGaZnO₄ of low density (5.24 g/cm³)", "defect": "an oxygen vacancy", "method": "Plane-wave PAW DFT in VASP 6.6.1, with the potentials In_d, Ga_d_GW, Zn, O and H, at 450 eV, in a periodic amorphous cell of about 72 metal atoms, made self-consistent at the one k-point (¼, ¼, ¼). Each run begins with a rough one in PBEsol, which in a charged cell gives a BRMIX warning, as it starts from neutral atoms. Every run is a single point at a structure that r²SCAN relaxed in our DFT code, in a cell that a learned potential had quenched. A defect's structure is a minimum from a search about one site. It needn't be the lowest there, nor its charge the stable one. The cell has one defect for about 100 O, and a uniform background cancels any charge. Its O are matched to the perfect film's by the least movement, which also names any vacant site, and a distance from the defect is from the nearest of that site and its H. r²SCAN and LAK are meta-GGAs, and HSE06 is a screened hybrid. A quadrupole coupling, as NMR sees it, is C_Q = eQV_zz/h, where V_zz is the largest principal value in size of the electric field gradient at the nucleus, with the atoms at rest and no spin. η is that tensor's asymmetry, from 0 to 1, and near 1 the sign of C_Q means little. Q is 2.85783 for ²H, −25.58 for ¹⁷O, 772 for ¹¹⁵In, 107 for ⁷¹Ga and 122 for ⁶⁷Zn, in mb (Pyykkö, Mol. Phys. 116, 1328, 2018), the last good to 8%. The cores are frozen, so their polarisation is left out. The atoms described are any H, any hydroxyl's O, the nearest metal to any H on metal and, where electrons are trapped, the nearby metal or pair of metals whose spheres gain most s electrons in r²SCAN. Beside an H, those must also match the metals that hold the electrons in our DFT code. If that leaves no O or no metal, the most changed one is added, which is that within 4 Å whose 1s level the defect moves most, up or down. In, Ga and Zn count as bonded to O within 2.65, 2.35 and 2.5 Å, and to H within 2.45, 2.2 and 2.25, and H to O within 1.3.", "film's_making": "The film is modelled by 8 cubic, periodic and stoichiometric cells of 168 atoms, with no surface and no hydrogen of their own. A learned potential cooled each from a melt, at 10 K/ps from 1,900 to 700 K, in a swollen box that it then released, which left it less dense, with wider voids. r²SCAN relaxed the cells to zero pressure, though a cube keeps a shear stress of about 1 GPa, and aged them: it put a vacancy (neutral, and +2) or a proton at each O, or a hydride beside each metal atom, relaxed, undid that and relaxed again, and kept any form that was over 0.04 eV lower with no O–O or metal–metal bond. A wider search can still find lower ones. A sputtered or ALD film isn't made so, and its structure may differ.", "known_errors": "Against PySCF's r²SCAN with all electrons in 11 small molecules, the gradients at In, Ga and Zn were on average 10 to 12% too small with the usual potentials, and 2 to 4% with semicore ones, which free the next s and p shells. With either they were about 4% too small at O, and 3% too large at H. In four cells of amorphous InGaZnO₄, semicore potentials raised In's by 10%, Ga's by 9% and Zn's by 4%. No value here is corrected for that. In five defects' cells with the usual potentials, a cutoff of 600 eV or four k-points moved an element's in r²SCAN by under 1% on average. No larger cell was tried, and no second code has repeated a film.", "lab_check": "Against seven measured couplings of Zn, Ga and O in crystalline oxides and hydroxides, r²SCAN's median miss was 20%, which misses our bar of 15%, LAK's 20% and HSE06's 18%. r²SCAN's were 20 to 26% too small at three Ga, 43% at the one Zn, and up to 17% too large at three O. With semicore potentials, which we tried afterwards, its median miss was 18%. We found none at In or H, or in a film.", "series": "Quadrupole couplings: oxygen vacancies in amorphous InGaZnO₄ of low density (5.24 g/cm³)", "cell": {"name": "cell 7, site 102", "atoms_with_no_defect": "In24 Ga24 Zn24 O96", "side_Å": 13.43, "film's_density_g/cm³": 5.24}, "charge": "+2", "metals_about_the_vacant_site_in_the_perfect_film": "In2GaZn", "atoms_within_4_Å_of_the_defect_or_described_below,_by_their_numbers_in_this_cell,_xyz_in_Å": "the vacant site: 0.00 0.00 0.00; Zn 49: -0.03 -1.93 -0.26; Ga 29: -0.38 0.40 1.88; O 106: 1.21 1.03 1.15; O 107: -0.83 -1.33 1.41; O 138: 1.36 -1.11 -1.50; In 19: 1.97 0.95 -0.76; O 83: -1.96 -1.64 -0.96; O 158: -1.77 1.61 1.59; O 78: -1.46 1.95 -1.73; In 1: -2.30 0.09 -2.08; O 99: 1.49 1.21 -2.82; O 80: 1.50 -3.23 0.03; In 12: -2.87 -1.92 1.04; Ga 26: 2.76 -2.24 -0.90; O 164: 0.14 0.49 3.65; O 89: 3.70 -0.92 0.00; O 104: 1.53 3.26 -1.29; Zn 64: 0.05 2.64 -2.79; In 13: 1.12 -0.70 -3.63; O 109: -1.17 -0.63 -3.66", "about_this_form": ["A wider search in r²SCAN has since found a lower form at this site and charge.", "The film doesn't go back once this defect is undone, so its changes include a lasting rearrangement."], "nuclei": [{"nucleus": "¹⁷O of atom 83", "is": "the most changed O within 4 Å", "neighbours_(and_how_many_O_each_metal_has)": "Zn at 2.07 Å (4 O), Zn at 2.07 Å (4 O), In at 2.09 Å (4 O), In at 2.21 Å (5 O)", "from_the_defect_Å": 2.73, "in_the_perfect_film": "In at 1.97 Å (4 O), Zn at 2.01 Å (4 O), In at 2.07 Å (5 O)", "moved_from_there_Å": 1.17, "in_the_perfect_film_in_r²SCAN": {"C_Q_MHz": -4.89, "η": 0.85}, "C_Q_MHz": {"r²SCAN": -2.37, "LAK": -2.27, "HSE06": -2.51}, "η": {"r²SCAN": 0.96, "LAK": 0.91, "HSE06": 0.94}}, {"nucleus": "⁷¹Ga of atom 29", "is": "the most changed metal within 4 Å", "neighbours": "O at 1.84, 1.85, 1.86 and 1.86 Å; nearest metal In at 3.04 Å", "from_the_defect_Å": 1.95, "in_the_perfect_film": "O at 1.82, 1.84, 1.87 and 1.89 Å; nearest metal Zn at 3.11 Å", "moved_from_there_Å": 0.85, "in_the_perfect_film_in_r²SCAN": {"C_Q_MHz": 19.3, "η": 0.15}, "C_Q_MHz": {"r²SCAN": 6.5, "LAK": 6.6, "HSE06": 6.9}, "η": {"r²SCAN": 0.85, "LAK": 0.85, "HSE06": 0.84}}], "other_atoms_within_4_Å": {"columns": "the atom (and its neighbours), its distance from the defect in Å, C_Q in MHz in the perfect film in r²SCAN, the same here in r²SCAN, LAK and HSE06, and η here in r²SCAN", "rows": ["Zn 49 (4 O) 1.95 49.7 28.1 28.5 28.3 0.63", "O 106 (In2Ga, was InGa2) 1.96 3.16 4.41 4.00 4.68 0.82", "O 107 (InGaZn) 2.11 3.87 4.56 4.28 4.71 0.57", "O 138 (In2GaZn) 2.31 2.85 -1.40 -1.45 -1.31 0.80", "In 19 (5 O, was 6 O) 2.31 -213 285 283 301 0.82", "O 158 (InGaZn) 2.87 5.24 4.69 4.42 4.84 0.60", "O 78 (InGaZn) 2.99 4.84 5.34 4.88 5.58 0.75", "In 1 (4 O) 3.10 -350 -194 -190 -208 0.64", "O 99 (In2Zn2) 3.41 1.70 -1.64 -1.57 -1.77 0.65", "O 80 (Ga2Zn) 3.56 4.74 5.16 4.83 5.32 0.17", "In 12 (5 O) 3.60 203 173 170 185 0.88", "Ga 26 (4 O) 3.67 -9.1 18.9 19.0 19.5 0.38", "O 164 (InGaZn) 3.69 4.85 4.12 3.77 4.28 0.26", "O 89 (GaZn2) 3.82 4.85 4.11 3.81 4.23 0.46", "O 104 (In2GaZn) 3.82 3.09 -3.40 -3.27 -3.45 0.44", "Zn 64 (5 O) 3.84 9.4 8.2 8.3 8.1 0.35", "In 13 (6 O) 3.86 181 -200 -198 -211 0.88", "O 109 (In3Zn) 3.90 3.10 2.34 2.15 2.49 0.45"]}, "run_times": ["r²SCAN ground state, with core levels and field gradients, in VASP, 2 runs (167 to 168 atoms): 525 to 767 s each on 16 vCPUs (AMD EPYC).", "LAK ground state, with core levels and field gradients, in VASP (167 atoms): 674 s on 16 vCPUs (AMD EPYC).", "HSE06 ground state, with core levels and field gradients, in VASP (167 atoms): 4,409 s on 16 vCPUs (AMD EPYC)."]}